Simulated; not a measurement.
{"formula": "Mg2CoGa3", "space_group": "Cmcm", "property": "magnetic moments under pressure", "method": {"name": "r²SCAN, from cells of slightly less and more volume with the shape and atoms relaxed, at 0 K", "program": "dft", "known_error": "In our tests of r²SCAN on three strongly magnetic metals, the net moment's fall with pressure was within 12% of the measured one in two of them, but three times too small in YFe₂, and in 29 crystals whose d ln m/d ln V was 1 or more, another meta-GGA found no magnetic order in half, and typically differed by a factor of two in the rest."}, "notes": ["The remaining notes are on the crystal's structure and ground state.", "r²SCAN puts the magnetic metals Cr, Fe and Co too low in energy beside many of their compounds, so one that has been made can seem unstable, most of all where that element is among its competing phases."], "caution": "The crystal's structure or ground state is in some doubt; see the notes after the results.", "values": {"log_moment_slope_with_log_volume": 9.61, "hydrostatic_bulk_modulus_GPa": 79.7}, "structure": {"cell": {"a": 5.258, "b": 8.531, "c": 8.369}, "sites": [["Mg", "8f", 0, 0.3281, 0.0656], ["Co", "4c", 0, 0.839, 0.25], ["Ga", "4a", 0, 0, 0], ["Ga", "8g", 0.2393, 0.5916, 0.25]], "relaxed_in": "r²SCAN", "starting_structure": "a calculated one, made by putting other elements into a structure from the Materials Project or the Crystallography Open Database and relaxing it with the learned potential PET-OMat"}, "ground_state": {"method": "r²SCAN", "program": "dft", "energy_above_hull_meV_per_atom": 27, "magnetic_order": "antiferromagnetic", "kind_of_order_is_decided_in_this_method": false}, "notes_on_the_results": {"notes": ["With 2% less and more volume (steps of 0.02 in ln V), and the shape and atoms relaxed, in the same magnetic order, the pressure changes by +1.68 and −1.51 GPa, which is a bulk modulus of 79.7 GPa. Each 1% of volume changes a by 0.41%, b by 0.29% and c by 0.30%.", "The integral of the spin density's size, which is 0.18 μB per atom, changes by −20.33% when squeezed and by +18.12% when stretched, so d ln m/d ln V is 9.61.", "The remaining notes are on the crystal's structure and ground state.", "The magnetic order is undecided, since the lowest states are too close to rank with confidence. DFT often gives a metal weak moments that the real one lacks, so this one's may not be real."]}, "run_times": {"this_property": ["r²SCAN relaxation in a fixed cell, 11 runs (24 atoms, 240 k-points, spin-polarised): from 56 s (2 steps) to 5.4 min (3 steps) on 16 vCPUs, summing to 27 min."]}}